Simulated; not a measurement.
{"formula": "SiC", "space_group": "F-43m", "property": "vacancy", "of": {"defect": "Si vacancy", "charge": 0}, "method": {"name": "r²SCAN supercell, relaxed in a fixed cell", "program": "dft", "known_error": "In 25 pure metals the vacancy's energy was 0.3 eV from the measured one on average and up to 1.1 eV off, and five vacancies other than O's in compounds with a gap were 0.2 to 1.1 eV too low; no alloy or metallic compound was checked, and of magnetic compounds only two oxides, whose O vacancies were 0.3 and 0.9 eV too high."}, "notes": ["It is in a supercell of 78 atoms that repeats every 10.2 Å.", "In the compound the chemical potential of Si is at most its element's, and wherever it is lower, the vacancy costs less by as much.", "Only the neutral defect was calculated, though in a crystal with a gap a charged one may cost less.", "The remaining notes are on the crystal's structure and ground state.", "The gap in r²SCAN is typically 20 to 30% too narrow, by our tests."], "caution": "The crystal's structure or ground state is in some doubt; see the notes after the results.", "values": {"formation_energy_with_its_atom_put_in_its_element_eV": 7.57, "the_same_with_no_atom_moved_eV": 8.35, "element_as": "Si (space group Fd-3m)", "change_of_net_moment_muB": 0.0}, "structure": {"cell": {"a": 4.356}, "sites": [["Si", "4a", 0, 0, 0], ["C", "4c", 0.25, 0.25, 0.25]], "relaxed_in": "r²SCAN", "starting_structure": "a measured one from the Crystallography Open Database"}, "ground_state": {"method": "r²SCAN", "program": "dft", "energy_above_hull_meV_per_atom": 0, "magnetic_order": "none"}, "notes_on_the_results": {"notes": ["Relaxing moves the nearest atoms: 4 C by 0.20 Å outwards.", "Some of its spins oppose each other, with up to 0.4 μB on one atom. The crystal's gap in r²SCAN is 1.71 eV, and the vacancy leaves 2.0 empty states in it, about 1.3 eV above the valence band.", "A learned potential (PET-OMat) gave DFT its first guess, and found no other low minimum by pushing the atoms around this vacancy.", "The remaining notes are on the crystal's structure and ground state.", "One structure of this formula that might lie lower, SiC (space group R3m, with 98 atoms in its primitive cell), went uncalculated, so the energy above the hull may be too low."]}, "run_times": {"this_property": ["The learned potential PET-OMat, relaxations of a supercell with a vacancy (77 atoms, 1 defect position): 26 s on 16 vCPUs (AMD EPYC).", "r²SCAN relaxation in a fixed cell, 3 runs (77 atoms, 2×2×2 k-mesh): from 25 s (5 steps) to 53 s (spin-polarised, 4 steps) on 16 vCPUs (AMD EPYC), summing to 2.1 min.", "r²SCAN relaxation in a fixed cell, 2 runs (2×2×2 k-mesh, 4 steps): 4.8 min (78 atoms) and 7.6 min (77 atoms, spin-polarised) on 4 vCPUs (Intel Xeon).", "r²SCAN single point, 2 runs (77 atoms, 2×2×2 k-mesh, spin-polarised): 13 to 16 s each on 16 vCPUs (AMD EPYC).", "r²SCAN single point, 8 runs: from 2 s (2 atoms, 312 k-points) to 16 min (77 atoms, 3×3×3 k-mesh, spin-polarised) on 4 vCPUs, summing to 26 min.", "Together these used 3.4 vCPU-hours.", "Its runs, timed or not, include those on the perfect crystal, but not any shared ones behind its element's energy."]}}